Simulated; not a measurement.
{"formula": "C8H8Br2CoN4", "space_group": "I4_122", "property": "band gap", "method": {"name": "HSE06, without phonons or spin–orbit coupling", "program": "dft", "known_error": "In our tests on 44 magnetic insulators of 3d metals, HSE06 missed the measured gap, mostly an edge of absorption, by 0.7 eV on average, and was usually too wide."}, "notes": ["Excitations within a partly filled d shell can absorb light far below this gap.", "Coordinates of k are in the reciprocal axes of the conventional cell.", "The remaining notes are on the crystal's structure and ground state.", "r²SCAN+rVV10 can choose the wrong magnetic order, or give one to a crystal that really has none."], "values": {"band_gap_eV": 3.6, "gap_type": "indirect", "valence_top_at": "zone-boundary point k = (0, 0, 1)", "conduction_bottom_at": "Γ", "least_direct_gap_eV": 3.63, "least_direct_gap_at": "zone-boundary point k = (0, 0, 1)"}, "structure": {"cell": {"a": 7.478, "c": 19.612}, "sites": [["Co", "4a", 0, 0, 0], ["C", "8f", 0.583, 0.25, 0.125], ["C", "8f", 0.9403, 0.25, 0.125], ["C", "16g", 0.1621, 0.679, 0.9249], ["N", "16g", 0.1418, 0.6581, 0.1743], ["H", "8f", 0.0849, 0.25, 0.125], ["H", "8f", 0.4386, 0.25, 0.125], ["H", "16g", 0.0919, 0.6141, 0.9663], ["Br", "8d", 0.2437, 0.2437, 0]], "relaxed_in": "r²SCAN+rVV10", "starting_structure": "a measured one from the Crystallography Open Database"}, "ground_state": {"method": "r²SCAN+rVV10", "program": "dft", "energy_above_hull_meV_per_atom": 223, "band_gap_eV": 1.63, "magnetic_order": "antiferromagnetic"}, "run_times": {"this_property": ["HSE06 single point with band energies (46 atoms, 16 k-points, bands at 5 k-points, spin-polarised): 2.4 min on 16 vCPUs (AMD EPYC)."]}}